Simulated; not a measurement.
{"material": "amorphous SiO₂/largely crystalline HfO₂ with an oxide layer of 50% Be and 50% P, at 3.6×10¹⁴ cations/cm²", "family": "thinner and thicker dipole layers between amorphous silica and largely crystalline hafnia", "design": {"dopant": "P", "codopant": "Be", "share": 50, "cations": 4}, "added_cations_1e14_per_cm2": {"Be": 1.81, "P": 1.81}, "method": "Learned potentials made this structure. NEP89 quenched the two films, and PET-MAD relaxed them, and then, with every mass set to 25 u, melted the middle of the stack at 5000 K, held it at 3200 K for 4.5 ps, cooled it to 1400 K in 9 ps and then to 100 K, and relaxed it. r²SCAN at 500 eV (PAW, Γ point, dipole correction) then relaxed it for up to 12 steps, towards 0.12 eV/Å. Atoms tagged 0 stayed where the potentials put them, and those tagged 2 moved as one body. The undoped stacks' and crystalline oxides' values were calculated beforehand in the DFT code, with the same PAW files. A threshold shift is the vacuum step of a blank, which is the same stack with a layer of HfO₂, less this stack's. In trials with P alone, at eight cations a cell, no chain of bonds joined the silica to the hafnia in 3 of 16 cells. The shift of such a cell is that of two separate faces with the oxide between them, and not of a bonded gate stack. The blank's layer has as many cations as this one. What HSE06 adds to the blank is taken from a blank with eight. No cell was tested for whether bonds still join the silica to the hafnia.", "check_against_measurements": "At this dose the method failed its check. With La, Al and Y, mean shifts from the blank were 0.165 V off, where predicting no shift gives 0.166, though the three came out in the measured order. From the stack with no layer, which wasn't the check's zero, they were 0.05 V off. The measured values were interpolated or scaled from other doses, and the other elements and quantities are unchecked at this one. No measured shift was compared for Be. No measured shift was compared for P.", "limits": "There is no silicon channel, gate metal or fixed charge, and the layer was put at the interface by hand. The potentials have no explicit long-range electrostatics. PET-MAD's energies favour large dipoles more than r²SCAN's do, so it probably exaggerates differences between layers. The slab's free faces can set its gap. The melt's height is fixed by an assumed volume for each oxide, which the added thickness mostly repeats.", "note": "This is one small glass. Its step scatters from glass to glass by 0.6 to 1.2 V, depending on the layer, so only the mean of many is a prediction. A state's shares are as the DFT code divides it among the atoms, and another division would give other shares.", "zero_of_the_shifts": "The blank only adds HfO₂ to HfO₂, which should shift nothing, yet its vacuum step lies 0.21 ± 0.05 V from that of the stack with no layer, for an unknown cause. So the zero of these shifts is unsure by about that much, and those from the blank were mostly more negative than the measured ones. This layer's mean shift is negative from the blank and positive from the stack with no layer, so the calculation doesn't show which way it moves a threshold.", "threshold_shift_of_all_cells_V": {"mean": -0.17, "standard_error": 0.089, "cells": 127, "mean_from_the_stack_with_no_layer": 0.041}, "r2SCAN": {"vacuum_step_hafnia_less_silica_eV": -1.125, "slab_gap_eV": 4.141, "highest_filled_state_shares": {"Si": 0.0, "O": 0.96, "Hf": 0.04, "Be": 0.0, "P": 0.0}, "lowest_empty_state_shares": {"Si": 0.0, "O": 0.4, "Hf": 0.6, "Be": 0.0, "P": 0.0}, "threshold_shift_V": -0.452, "largest_force_left_eV_per_angstrom": 0.114, "dopants": {"Be": {"effective_coordination_number": 2.69, "oxygen_bond_angstrom": 1.559, "share_of_its_oxygens_on_Si": 0.83, "share_of_its_oxygens_on_Hf": 0.5}, "P": {"effective_coordination_number": 3.97, "oxygen_bond_angstrom": 1.533, "share_of_its_oxygens_on_Si": 0.75, "share_of_its_oxygens_on_Hf": 0.25}}, "Si_O_Si_bridges": 39, "oxygens_on_one_Si": 18, "O_O_bonds": 0}, "structure_from_the_learned_potentials": {"cell_angstrom": [10.5, 10.5, 28.0], "elements": "Si O O O O Si O Si O O O O O O O O Si O O O O Si Si O Si Si Si Si O O O O O O O O O Si O O O Si Si O O O Si O Si Si Si Si O O Si O O O O O O O Si Si O O Si Si O Si O O O O O O O Hf O O O O O O Hf Hf Hf Hf Hf Hf Hf O O Hf Hf Hf Hf Hf Hf Hf Hf Hf Hf O O O O O Hf O O O Hf O O Hf O O O O O O O O O O O O O Hf O O Hf O O O O O Hf O O O O O O O Be O P O P O O O Be", "tags": "00000110011001011111111110001000100000011011111001110100100101001111111022111212111212111222212111111221221221112122111222122212221122221112211211111111111", "positions_angstrom": [[9.438, 1.567, 7.495], [3.667, 6.087, 7.654], [10.252, 8.343, 5.874], [7.912, 2.169, 7.648], [0.241, 3.894, 8.776], [1.273, 7.825, 11.698], [5.821, 7.832, 14.855], [0.986, 3.529, 7.403], [6.335, 0.138, 7.409], [6.79, 5.489, 11.455], [5.393, 1.766, 11.822], [3.45, 8.221, 9.178], [4.907, 9.695, 5.518], [1.039, 2.082, 11.1], [9.073, 8.654, 8.374], [0.165, 3.158, 13.407], [9.891, 6.366, 13.622], [5.244, 9.916, 10.859], [0.437, 4.705, 11.097], [6.646, 9.791, 16.425], [5.374, 10.169, 13.6], [5.509, 6.38, 11.22], [8.553, 9.796, 11.554], [0.316, 7.495, 12.941], [9.89, 4.758, 9.835], [6.342, 1.71, 7.765], [2.511, 9.424, 8.588], [1.383, 8.343, 6.078], [3.104, 9.175, 14.436], [2.467, 2.821, 7.525], [5.47, 8.047, 7.458], [5.261, 2.635, 6.948], [7.486, 3.471, 13.129], [9.355, 0.16, 6.714], [1.267, 4.969, 6.729], [10.402, 2.577, 6.639], [9.43, 6.233, 9.115], [3.481, 10.419, 5.929], [10.253, 1.352, 8.889], [1.761, 10.387, 9.672], [5.402, 6.557, 9.622], [2.72, 5.62, 6.408], [6.373, 3.535, 14.384], [8.614, 3.987, 10.552], [5.895, 1.71, 9.329], [5.321, 7.647, 12.14], [0.897, 3.422, 12.021], [7.583, 8.795, 6.129], [6.082, 9.27, 6.594], [6.029, 0.795, 10.655], [4.842, 1.167, 13.202], [9.497, 7.773, 9.643], [2.229, 6.995, 5.644], [10.06, 10.404, 11.21], [9.071, 9.065, 6.785], [2.196, 9.582, 5.359], [3.151, 0.823, 13.117], [1.453, 8.596, 7.684], [3.56, 4.339, 5.741], [8.502, 8.323, 10.795], [3.37, 10.364, 7.57], [0.51, 7.938, 10.297], [4.518, 7.212, 8.467], [3.714, 2.834, 6.428], [8.108, 9.422, 13.058], [9.029, 5.564, 12.566], [0.323, 10.307, 15.547], [7.944, 4.53, 11.964], [3.11, 6.05, 13.766], [0.508, 0.803, 10.217], [7.609, 0.453, 10.908], [3.457, 1.497, 5.498], [0.343, 9.845, 20.614], [3.847, 2.071, 20.822], [3.9, 0.079, 17.134], [8.866, 7.043, 14.674], [9.845, 3.72, 16.267], [7.346, 0.599, 22.203], [5.417, 3.15, 18.865], [7.342, 9.845, 20.616], [4.072, 4.759, 16.399], [5.311, 5.944, 18.545], [2.743, 2.66, 18.67], [5.594, 7.006, 22.634], [0.268, 8.721, 18.245], [3.845, 0.597, 22.202], [7.731, 8.717, 14.944], [7.21, 3.282, 17.886], [3.801, 7.467, 18.498], [2.094, 8.436, 21.099], [9.094, 3.189, 21.118], [9.092, 4.563, 22.588], [2.095, 1.749, 22.638], [7.557, 10.192, 18.252], [5.594, 8.436, 21.098], [9.912, 1.977, 17.528], [4.571, 6.18, 15.149], [7.14, 6.851, 18.597], [4.741, 9.41, 15.715], [3.783, 4.405, 18.31], [4.1, 1.05, 18.8], [7.343, 5.855, 22.213], [3.843, 5.856, 22.213], [5.74, 8.412, 18.95], [9.093, 7.005, 22.634], [5.592, 9.81, 22.566], [6.0, 0.735, 18.843], [2.092, 4.563, 22.587], [5.595, 3.188, 21.119], [2.148, 9.17, 12.128], [6.922, 3.538, 15.902], [7.99, 1.518, 17.224], [0.344, 5.855, 22.212], [3.962, 7.727, 16.545], [3.842, 4.596, 20.633], [0.345, 0.599, 22.202], [10.461, 6.886, 17.496], [9.699, 0.058, 18.251], [9.284, 9.848, 15.478], [0.343, 4.597, 20.632], [5.594, 4.564, 22.587], [7.344, 4.598, 20.632], [2.143, 8.582, 19.01], [0.344, 2.074, 20.823], [9.097, 9.808, 22.567], [2.093, 7.005, 22.632], [1.059, 9.264, 16.523], [3.844, 7.319, 20.817], [0.343, 7.319, 20.815], [9.094, 8.434, 21.099], [7.995, 5.141, 17.899], [9.006, 3.043, 18.983], [2.096, 3.188, 21.119], [9.095, 1.748, 22.64], [7.344, 7.318, 20.816], [7.346, 2.073, 20.824], [0.131, 5.412, 14.699], [5.714, 4.981, 14.14], [9.286, 5.854, 16.445], [5.597, 1.748, 22.641], [2.095, 9.81, 22.567], [8.718, 8.37, 18.983], [0.574, 1.305, 16.05], [3.839, 9.844, 20.614], [4.329, 5.267, 11.628], [2.623, 5.94, 18.568], [5.359, 9.151, 12.169], [7.724, 7.362, 16.776], [2.356, 10.01, 13.441], [2.402, 4.076, 12.408], [3.02, 5.478, 12.364], [5.278, 2.279, 14.294], [2.29, 6.556, 11.516], [0.961, 10.329, 13.974], [10.453, 3.826, 14.787]]}, "structure_after_r2SCAN": {"cell_angstrom": [10.5, 10.5, 28.0], "elements": "Si O O O O Si O Si O O O O O O O O Si O O O O Si Si O Si Si Si Si O O O O O O O O O Si O O O Si Si O O O Si O Si Si Si Si O O Si O O O O O O O Si Si O O Si Si O Si O O O O O O O Hf O O O O O O Hf Hf Hf Hf Hf Hf Hf O O Hf Hf Hf Hf Hf Hf Hf Hf Hf Hf O O O O O Hf O O O Hf O O Hf O O O O O O O O O O O O O Hf O O Hf O O O O O Hf O O O O O O O Be O P O P O O O Be", "tags": "00000110011001011111111110001000100000011011111001110100100101001111111022111212111212111222212111111221221221112122111222122212221122221112211211111111111", "positions_angstrom": [[9.438, 1.567, 7.495], [3.667, 6.087, 7.654], [10.252, 8.343, 5.874], [7.912, 2.169, 7.648], [0.241, 3.894, 8.776], [1.42, 7.828, 11.556], [6.118, 8.096, 14.725], [0.986, 3.529, 7.403], [6.335, 0.138, 7.409], [6.929, 5.643, 11.411], [5.537, 1.855, 11.734], [3.45, 8.221, 9.178], [4.907, 9.695, 5.518], [1.111, 2.136, 11.027], [9.073, 8.654, 8.374], [0.273, 3.197, 13.349], [10.046, 6.412, 13.517], [5.37, 9.935, 10.899], [0.478, 4.757, 11.062], [6.955, 10.04, 16.286], [5.542, 10.396, 13.567], [5.582, 6.433, 11.218], [8.658, 9.848, 11.499], [0.436, 7.523, 12.776], [9.905, 4.774, 9.823], [6.342, 1.71, 7.765], [2.511, 9.424, 8.588], [1.383, 8.343, 6.078], [3.385, 9.21, 14.256], [2.467, 2.821, 7.525], [5.47, 8.047, 7.458], [5.261, 2.635, 6.948], [7.483, 3.507, 13.044], [9.355, 0.16, 6.714], [1.267, 4.969, 6.729], [10.402, 2.577, 6.639], [9.43, 6.233, 9.115], [3.481, 10.419, 5.929], [10.253, 1.352, 8.889], [1.806, 10.423, 9.65], [5.424, 6.603, 9.625], [2.72, 5.62, 6.408], [6.412, 3.673, 14.315], [8.645, 3.999, 10.542], [5.893, 1.711, 9.305], [5.322, 7.671, 12.186], [0.974, 3.465, 11.954], [7.583, 8.795, 6.129], [6.082, 9.27, 6.594], [6.132, 0.813, 10.621], [4.915, 1.333, 13.1], [9.555, 7.776, 9.622], [2.229, 6.995, 5.644], [10.164, 10.437, 11.198], [9.071, 9.065, 6.785], [2.196, 9.582, 5.359], [3.281, 0.857, 12.92], [1.453, 8.596, 7.684], [3.56, 4.339, 5.741], [8.611, 8.344, 10.805], [3.37, 10.364, 7.57], [0.606, 7.948, 10.18], [4.518, 7.212, 8.467], [3.714, 2.834, 6.428], [8.217, 9.549, 13.008], [9.104, 5.556, 12.583], [0.615, 10.464, 15.412], [7.99, 4.585, 11.937], [3.201, 6.088, 13.66], [0.565, 0.845, 10.191], [7.721, 0.475, 10.784], [3.457, 1.497, 5.498], [0.781, 10.308, 20.448], [4.285, 2.534, 20.657], [4.31, 0.428, 17.044], [9.098, 7.136, 14.6], [10.132, 3.887, 16.182], [7.784, 1.062, 22.037], [5.774, 3.539, 18.735], [7.78, 10.308, 20.45], [4.351, 5.193, 16.24], [5.675, 6.336, 18.452], [3.151, 3.049, 18.488], [6.032, 7.469, 22.468], [0.675, 8.901, 18.087], [4.283, 1.06, 22.036], [8.028, 8.854, 14.912], [7.573, 3.326, 17.723], [4.219, 7.869, 18.365], [2.532, 8.899, 20.933], [9.533, 3.652, 20.953], [9.53, 5.026, 22.422], [2.533, 2.212, 22.472], [7.988, 10.423, 18.054], [6.032, 8.899, 20.933], [10.396, 2.192, 17.441], [4.764, 6.536, 14.901], [7.543, 7.06, 18.534], [5.055, 9.728, 15.592], [4.177, 4.83, 18.14], [4.58, 1.522, 18.634], [7.781, 6.319, 22.047], [4.282, 6.319, 22.047], [6.229, 8.802, 18.789], [9.531, 7.468, 22.468], [6.031, 10.273, 22.4], [6.541, 1.26, 18.516], [2.53, 5.026, 22.422], [6.033, 3.651, 20.954], [2.32, 9.15, 11.993], [6.987, 3.498, 15.805], [8.529, 1.685, 17.01], [0.782, 6.318, 22.046], [4.298, 8.05, 16.409], [4.28, 5.059, 20.468], [0.783, 1.062, 22.036], [10.798, 7.033, 17.409], [10.168, 0.26, 18.086], [9.583, 9.995, 15.404], [0.781, 5.06, 20.466], [6.032, 5.027, 22.421], [7.782, 5.061, 20.467], [2.56, 8.98, 18.852], [0.782, 2.537, 20.657], [9.535, 10.271, 22.401], [2.531, 7.468, 22.466], [1.41, 9.42, 16.343], [4.282, 7.782, 20.651], [0.781, 7.782, 20.649], [9.532, 8.898, 20.933], [8.187, 5.304, 17.658], [9.405, 3.306, 18.814], [2.534, 3.651, 20.953], [9.533, 2.211, 22.475], [7.782, 7.782, 20.65], [7.784, 2.537, 20.658], [0.38, 5.505, 14.557], [5.939, 5.202, 14.102], [9.613, 6.012, 16.358], [6.035, 2.211, 22.475], [2.533, 10.274, 22.401], [9.151, 8.671, 18.846], [0.905, 1.479, 15.847], [4.277, 10.307, 20.448], [4.47, 5.248, 11.607], [3.022, 6.357, 18.452], [5.492, 9.195, 12.215], [8.105, 7.639, 16.737], [2.564, 10.006, 13.286], [2.494, 4.098, 12.294], [3.126, 5.491, 12.275], [5.198, 2.526, 14.156], [2.418, 6.537, 11.367], [1.178, 10.345, 13.824], [10.67, 3.929, 14.695]]}, "run_times": ["melt and quench of 2 cells with the learned potential PET-MAD, 64 runs (155 atoms): 3,953 to 5,178 s each on 4 vCPUs (AMD EPYC).", "r²SCAN relaxation, 128 runs (155 atoms): 99 to 904 s each on 16 vCPUs (AMD EPYC, Intel Xeon).", "HSE06 single point, 3 runs (155 atoms): 358 to 512 s each on 16 vCPUs (AMD EPYC)."]}